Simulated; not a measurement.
{"material": "amorphous B₀.₅Ba₀.₅O₀.₉₁N₀.₂₃ on GaN", "family": "amorphous insulators on GaN and silicon carbide", "design": {"channel": "GaN", "host": "Ba", "guest": "B", "share": 0.5, "nitrogen": 0.2}, "what": "one cell of amorphous B₀.₅Ba₀.₅O₀.₉₁N₀.₂₃", "formula": "Ba26B26N12O47", "method": "Quenched from the melt with the learned potential PET-MAD, which also gave the vibrations, and relaxed with its cell in r²SCAN (our DFT code). The gap with vibrations is from one snapshot, so its difference from the gap at rest is noisy. A gap is at Γ. It passes over one filled level for every 20 anions, and up to as many empty ones that are spread over fewer than ten atoms. The optical permittivity is from r²SCAN in VASP.", "check_against_measurements": {"summary": "Barriers for holes were compared with 18 photoemission values from three groups, mostly of simple oxides on GaN. A change of insulator within one group's values was 0.63 eV off, against 1.03 eV for predicting no change, but among the metal oxides alone it was hardly better than predicting no change. Barriers for electrons failed the same check (1.6 eV off, no better than no change), and oxynitrides, the interface's own dipole and the other properties are unchecked.", "properties": {"barrier for holes": {"bar": "missed, with an error in a change of 0.63 eV, where 0.5 was allowed and predicting no change gives 1.03", "least_change_taken_as_resolved": "0.65 eV"}}, "failed": {"barrier for electrons": "an error in a change of 1.63 eV, against a bar of 0.50 and 1.60 for predicting no change"}}, "known_limit": "Against 12 measured cases on GaN and SiC, ten of this method's conduction edges were within about 0.8 eV, as often high as low. MgO's was about 3 eV too low, and that of an oxide of Al and Ti 1.5 eV too high. So a change in the barrier for electrons between insulators was no better than predicting none.", "caveats": ["By our own rule, a cell is partly crystallised if its cations' strongest Bragg peak is over half a perfect crystal's. Glassy ones have 0.15 to 0.4 of it, and some lie between.", "The hybrid's gaps of these glasses can miss those of real films by about 2 eV either way. Silica's is 9.9 eV against a measured 8.9 (Afanas'ev and Stesmans, 2000), and MgO's barriers on GaN are 2.3 eV for holes and 0.1 for electrons, against a measured 1.2 and 2.8 (Supardan and colleagues, 2019)."], "quench_ps": 13.8, "partly_crystallised": false, "density_g_cm3": 3.888, "optical_permittivity_zz": 2.929, "gap_ev": {"r2scan": 3.349, "hse06": 4.212, "dielectric_dependent_pbe0": 5.695, "dielectric_dependent_pbe0_with_vibrations": 5.346}, "cations": {"B": {"anions_around": 2.538, "median_bond_angstrom": 1.352}, "Ba": {"anions_around": 6.423, "median_bond_angstrom": 2.783}}, "largest_force_left_ev_angstrom": 0.169, "structure_from_learned_potential": {"lattice_angstrom": [[12.871, 0.0, 0.0], [0.0, 12.871, 0.0], [0.0, 0.0, 12.871]], "sites_fractional": [["O", 0.5935, 0.2972, 0.2433], ["B", 0.9156, 0.9587, 0.7042], ["O", 0.4079, 0.2951, 0.229], ["N", 0.0703, 0.8511, 0.2839], ["B", 0.6486, 0.3941, 0.2293], ["O", 0.3532, 0.1654, 0.0171], ["B", 0.3586, 0.5654, 0.3212], ["O", 0.226, 0.2657, 0.9187], ["O", 0.6439, 0.4387, 0.1341], ["B", 0.1636, 0.9086, 0.9174], ["O", 0.0145, 0.9984, 0.6926], ["Ba", 0.6446, 0.5706, 0.8484], ["O", 0.8009, 0.1492, 0.8853], ["Ba", 0.7289, 0.7971, 0.6359], ["O", 0.6165, 0.1501, 0.8942], ["O", 0.5094, 0.4322, 0.7585], ["O", 0.4805, 0.9809, 0.2188], ["Ba", 0.9051, 0.1973, 0.6769], ["B", 0.4945, 0.271, 0.2814], ["O", 0.2313, 0.9672, 0.8786], ["Ba", 0.7344, 0.2397, 0.406], ["B", 0.5019, 0.8146, 0.7616], ["B", 0.525, 0.482, 0.663], ["Ba", 0.2339, 0.4162, 0.1482], ["Ba", 0.3088, 0.3897, 0.4808], ["Ba", 0.2753, 0.7012, 0.8577], ["N", 0.2097, 0.9607, 0.3643], ["O", 0.9821, 0.1827, 0.8754], ["B", 0.2878, 0.9202, 0.4148], ["B", 0.7085, 0.1723, 0.9383], ["O", 0.0172, 0.6605, 0.2593], ["O", 0.5683, 0.949, 0.0472], ["Ba", 0.5233, 0.2991, 0.0381], ["N", 0.8388, 0.9943, 0.6277], ["O", 0.6237, 0.5197, 0.6449], ["Ba", 0.0383, 0.3669, 0.9436], ["O", 0.211, 0.5864, 0.7172], ["Ba", 0.6252, 0.2691, 0.7134], ["O", 0.9159, 0.7815, 0.5046], ["B", 0.0856, 0.2401, 0.4509], ["O", 0.7233, 0.658, 0.0999], ["B", 0.3694, 0.5391, 0.9875], ["B", 0.7947, 0.4016, 0.9321], ["N", 0.8401, 0.7928, 0.0071], ["O", 0.8373, 0.3372, 0.0149], ["Ba", 0.3182, 0.4003, 0.7931], ["N", 0.8666, 0.5884, 0.4702], ["Ba", 0.9362, 0.7065, 0.8483], ["B", 0.3988, 0.1792, 0.6559], ["O", 0.427, 0.6251, 0.9593], ["O", 0.4145, 0.4637, 0.0481], ["O", 0.123, 0.0166, 0.2069], ["O", 0.0773, 0.496, 0.6232], ["B", 0.2579, 0.2157, 0.0081], ["Ba", 0.1559, 0.1416, 0.7638], ["O", 0.1037, 0.8405, 0.9546], ["O", 0.7125, 0.2037, 0.0422], ["N", 0.3627, 0.1551, 0.7459], ["O", 0.7902, 0.6533, 0.7499], ["O", 0.0168, 0.3566, 0.727], ["N", 0.4954, 0.207, 0.3737], ["O", 0.1876, 0.3478, 0.6518], ["Ba", 0.9665, 0.924, 0.1061], ["B", 0.4708, 0.205, 0.471], ["Ba", 0.4029, 0.6909, 0.5387], ["O", 0.7082, 0.373, 0.8802], ["B", 0.0463, 0.7529, 0.2746], ["B", 0.7556, 0.0325, 0.5778], ["B", 0.9054, 0.1408, 0.9328], ["N", 0.1256, 0.3043, 0.3822], ["O", 0.0425, 0.1755, 0.5152], ["O", 0.7397, 0.9501, 0.2777], ["Ba", 0.8479, 0.4859, 0.6533], ["O", 0.0349, 0.4085, 0.1402], ["O", 0.265, 0.5282, 0.3138], ["B", 0.8927, 0.6861, 0.4848], ["Ba", 0.5706, 0.9301, 0.4132], ["B", 0.5278, 0.9647, 0.1346], ["Ba", 0.6424, 0.573, 0.4473], ["O", 0.9128, 0.0907, 0.0239], ["N", 0.4543, 0.5964, 0.3321], ["O", 0.3662, 0.8866, 0.4633], ["Ba", 0.3083, 0.113, 0.2226], ["N", 0.6771, 0.0709, 0.525], ["O", 0.4453, 0.4913, 0.593], ["O", 0.5906, 0.758, 0.4986], ["O", 0.8511, 0.4896, 0.9176], ["O", 0.7029, 0.4312, 0.3105], ["O", 0.8862, 0.888, 0.7782], ["B", 0.0945, 0.3955, 0.6679], ["B", 0.1729, 0.5577, 0.6235], ["B", 0.8131, 0.007, 0.3062], ["Ba", 0.4419, 0.034, 0.8847], ["N", 0.4416, 0.2172, 0.5681], ["O", 0.215, 0.575, 0.5291], ["O", 0.8903, 0.0632, 0.3314], ["O", 0.4189, 0.7645, 0.7341], ["N", 0.5832, 0.8668, 0.7916], ["O", 0.2665, 0.5276, 0.9574], ["B", 0.1361, 0.9426, 0.2804], ["B", 0.7909, 0.2664, 0.0853], ["O", 0.1946, 0.2227, 0.0957], ["Ba", 0.8589, 0.4932, 0.164], ["B", 0.7806, 0.7267, 0.0557], ["Ba", 0.0174, 0.2164, 0.2029], ["Ba", 0.0633, 0.515, 0.4002], ["Ba", 0.0088, 0.9639, 0.4877], ["Ba", 0.5329, 0.6072, 0.1398], ["Ba", 0.7321, 0.9401, 0.9052], ["O", 0.7718, 0.3094, 0.5911], ["O", 0.8193, 0.2677, 0.1839]]}, "structure_after_r2scan": {"lattice_angstrom": [[12.914, -0.336, 0.164], [-0.336, 12.663, -0.038], [0.164, -0.038, 12.473]], "sites_fractional": [["O", 0.5365, 0.3648, 0.1985], ["B", 0.9075, 0.952, 0.7064], ["O", 0.3775, 0.3104, 0.2842], ["N", 0.0861, 0.8352, 0.2742], ["B", 0.638, 0.4176, 0.1942], ["O", 0.3587, 0.176, 0.0146], ["B", 0.3368, 0.5895, 0.3375], ["O", 0.2327, 0.2611, 0.9073], ["O", 0.6582, 0.4635, 0.0961], ["B", 0.14, 0.9324, 0.9245], ["O", 0.0051, 0.9946, 0.6856], ["Ba", 0.6698, 0.5799, 0.8757], ["O", 0.8006, 0.1334, 0.88], ["Ba", 0.7372, 0.7746, 0.6364], ["O", 0.6174, 0.1474, 0.8732], ["O", 0.5229, 0.4366, 0.7951], ["O", 0.4598, 0.9654, 0.2084], ["Ba", 0.9031, 0.1915, 0.6771], ["B", 0.481, 0.3034, 0.2765], ["O", 0.2097, 0.9918, 0.8808], ["Ba", 0.7504, 0.2389, 0.3768], ["B", 0.5073, 0.8027, 0.805], ["B", 0.5385, 0.4786, 0.6912], ["Ba", 0.2241, 0.4144, 0.1784], ["Ba", 0.3258, 0.3934, 0.4843], ["Ba", 0.2531, 0.723, 0.888], ["N", 0.2283, 0.9492, 0.3566], ["O", 0.9837, 0.1743, 0.8769], ["B", 0.3048, 0.9004, 0.3988], ["B", 0.7073, 0.1657, 0.9247], ["O", 0.0163, 0.6454, 0.2388], ["O", 0.536, 0.9512, 0.0219], ["Ba", 0.5251, 0.3193, 0.9891], ["N", 0.8264, 0.9854, 0.6308], ["O", 0.6397, 0.4975, 0.6574], ["Ba", 0.0574, 0.3657, 0.9494], ["O", 0.235, 0.6129, 0.7198], ["Ba", 0.6324, 0.2778, 0.7017], ["O", 0.91, 0.7793, 0.4807], ["B", 0.1016, 0.2453, 0.4565], ["O", 0.656, 0.7282, 0.1876], ["B", 0.3326, 0.5448, 0.0012], ["B", 0.8221, 0.4043, 0.9245], ["N", 0.7998, 0.7593, 0.0387], ["O", 0.8494, 0.332, 0.0066], ["Ba", 0.3242, 0.4186, 0.7998], ["N", 0.8635, 0.5776, 0.4616], ["Ba", 0.9359, 0.7069, 0.8795], ["B", 0.4155, 0.1813, 0.6286], ["O", 0.3788, 0.6451, 0.0072], ["O", 0.388, 0.4595, 0.03], ["O", 0.1208, 0.017, 0.219], ["O", 0.0886, 0.5138, 0.6453], ["B", 0.2619, 0.2199, 0.0028], ["Ba", 0.1549, 0.154, 0.7437], ["O", 0.0839, 0.8577, 0.9649], ["O", 0.7046, 0.2087, 0.0282], ["N", 0.3695, 0.1758, 0.7215], ["O", 0.8125, 0.6442, 0.7559], ["O", 0.0194, 0.3549, 0.725], ["N", 0.5367, 0.2301, 0.3398], ["O", 0.1939, 0.3634, 0.6548], ["Ba", 0.9304, 0.92, 0.149], ["B", 0.5013, 0.2084, 0.4376], ["Ba", 0.4096, 0.6944, 0.5697], ["O", 0.7509, 0.3768, 0.8509], ["B", 0.0556, 0.7375, 0.257], ["B", 0.7819, 0.0024, 0.5396], ["B", 0.9034, 0.1277, 0.9321], ["N", 0.1331, 0.316, 0.3843], ["O", 0.0701, 0.1741, 0.5264], ["O", 0.7632, 0.942, 0.2625], ["Ba", 0.8571, 0.4801, 0.6584], ["O", 0.0331, 0.3992, 0.153], ["O", 0.245, 0.5879, 0.2997], ["B", 0.8874, 0.6797, 0.467], ["Ba", 0.5926, 0.8648, 0.3558], ["B", 0.4999, 0.9581, 0.1161], ["Ba", 0.6359, 0.5477, 0.4513], ["O", 0.9021, 0.0748, 0.025], ["N", 0.4321, 0.579, 0.368], ["O", 0.3818, 0.8624, 0.4424], ["Ba", 0.3075, 0.1171, 0.2235], ["N", 0.7387, 0.0128, 0.4445], ["O", 0.456, 0.4901, 0.6256], ["O", 0.5964, 0.7313, 0.501], ["O", 0.8778, 0.4986, 0.9316], ["O", 0.6951, 0.4295, 0.282], ["O", 0.8762, 0.8849, 0.7867], ["B", 0.1007, 0.4061, 0.6744], ["B", 0.1891, 0.5708, 0.6317], ["B", 0.8022, 0.0029, 0.3425], ["Ba", 0.4212, 0.0426, 0.8686], ["N", 0.4755, 0.2007, 0.5396], ["O", 0.2291, 0.5747, 0.5306], ["O", 0.8973, 0.0583, 0.3337], ["O", 0.4118, 0.8287, 0.7945], ["N", 0.6041, 0.78, 0.8129], ["O", 0.2324, 0.5279, 0.9653], ["B", 0.1477, 0.9329, 0.277], ["B", 0.7899, 0.2635, 0.075], ["O", 0.1957, 0.2254, 0.0918], ["Ba", 0.8706, 0.4978, 0.162], ["B", 0.7282, 0.7442, 0.115], ["Ba", 0.0111, 0.1996, 0.199], ["Ba", 0.0678, 0.5226, 0.4068], ["Ba", 0.0174, 0.9639, 0.4748], ["Ba", 0.4994, 0.5938, 0.158], ["Ba", 0.7242, 0.9222, 0.9211], ["O", 0.7776, 0.2929, 0.5724], ["O", 0.8131, 0.2596, 0.1773]]}, "run_times": ["r²SCAN and HSE06 on the channel's crystal in our DFT code (4 atoms): 11 s on 16 vCPUs (Intel Xeon).", "melt, quench and vibrations of the glass with PET-MAD, 6 runs (111 atoms): 1,633 to 2,477 s each on 4 vCPUs (AMD EPYC).", "r²SCAN relaxation of the glass in our DFT code, 6 runs (111 atoms): 252 to 804 s each on 16 vCPUs (AMD EPYC, Intel Xeon).", "levels of the glass in our DFT code, once with HSE06 and twice with dielectric-dependent PBE0, 6 runs (111 atoms): 382 to 798 s each on 16 vCPUs (Intel Xeon).", "melt and quench of the insulator on the channel with PET-MAD, 10 runs (296 atoms): 1,240 to 1,896 s each on 16 vCPUs (AMD EPYC).", "r²SCAN relaxation of the stack in our DFT code, 10 runs (386 atoms): 571 to 1,729 s each on 16 vCPUs (AMD EPYC, Intel Xeon)."]}